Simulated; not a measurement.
{"fragment": "SiH3SiH2SiH2", "formula": "Si3H7", "covered_by": "Mo*, 24 in the cell, or 19.4 a nm²", "face": "tetragonal MoSi₂(112)", "about": "Part of a network of reactions for the thermal atomic layer deposition of MoSi2 on itself. The slab was cut from the crystal at rev-vdW-DF2's lattice (a = 3.215, c = 7.867 Å), and is 8.3 Å thick, with its lowest 57% of atoms held and Si outermost. In rev-vdW-DF2 it had the lowest surface energy of 19 endings of 9 low-index faces that aren't polar, each in its smallest cell, at chemical potentials midway between those of the film's equilibria with its two neighbouring solids. In rev-vdW-DF2's tests of this slab with Cl, CO and an adatom, a finer k-mesh than the energies' moved an energy of adsorption by up to 0.02 eV (1.8%), a wider cell (where the site was the same) by 0.03 eV (2.3%), and more held layers by 0.09 eV (7.4%), where the percentages are of those energies' mean size. Its outer atoms shift off their symmetric places, in patterns that lie within 0.02 eV a cell of one another. The film is taken to be this form of the crystal, though it may grow in another, or be amorphous.", "method": "Plane-wave PAW DFT in our DFT code. rev-vdW-DF2 made the structures and vibrations, from starts that learned potentials proposed, and r²SCAN+rVV10, optB88-vdW and RPBE are single points on those structures. optB88-vdW is close kin to rev-vdW-DF2, so their agreement shows little. RPBE has no dispersion, so it binds large fragments too weakly, to the slab and to each other. A star marks what is adsorbed. Energies are electronic, with no zero-point energy unless they say so. PET-MAD ran with D3 dispersion. The slab is Mo24Si60, with its lowest 48 atoms held, in a cell of 1.24 nm² by 30 Å, with a dipole correction. Its k-mesh is 2×2 shifted for structures and 3×3 for energies, which are extrapolated from a Gaussian smearing of 0.2 eV. Each energy had a search for lower electronic states. rev-vdW-DF2's also tested for a magnet, and the other methods have spin only where it found one. In a bond or a structure the slab's atoms are marked (s) and the layer's (l), and z is from the slab's highest atom under the layer alone. Atoms count as bonded within 1.22 times the sum of their covalent radii plus 0.1 Å, and hollows of different stacking aren't told apart. The layer serves as the surface. Its atoms stay near their places in the lowest arrangement found in which all touch the slab, and none of the slab's moves by over about 1.8 Å. Each energy is taken against that layer alone. Whatever the equation names is added to the whole layer. Whether such a layer would form, or last at a process's temperature, isn't tested here.", "the_layer_alone_in_rev-vdW-DF2": {"copies_by_their_bonds": {"Mo to 1 Si": 9, "Mo to 2 Mo and 5 Si": 6, "Mo to 1 Mo and 2 Si": 3, "Mo to 1 Mo and 3 Si": 3, "Mo to 2 Si": 3}, "contacts_of_bonding_length_between_copies": {"Mo–Mo": 73}}, "known_errors": ["Against 9 binding energies of H, O and small molecules on Ru, Rh and Ir, derived from measurements, the mean absolute error was 0.33 eV (29% of the mean size) in rev-vdW-DF2, 0.49 (43%) in r²SCAN+rVV10, 0.33 (29%) in optB88-vdW and 0.29 (25%) in RPBE. In rev-vdW-DF2, all of them were too strong. RPBE's error is mostly that of NH₃ and two alkanes, which it binds too weakly or not at all. In rev-vdW-DF2, 7 differences between them of over 0.2 eV (0.61 on average) were 25% off, and 100% had the right sign. So rev-vdW-DF2 missed our pass mark (0.2 eV and 25%, with differences under 50% off and 85% right in sign). Trends between faces are barely tested. No measured case had a halogen, a precursor or a large ligand, or was on Mo or a compound.", "That check is of clean faces. Among spectators only two values were checked, water's binding among O on Ru and CO's barrier to burning among O on Rh (with 0.44 of a layer, against the measured 0.5), and the mean absolute error was 0.18 eV (20% of the mean size) in rev-vdW-DF2, 0.33 (37%) in r²SCAN+rVV10, 0.18 (21%) in optB88-vdW and 0.27 (30%) in RPBE. These are too few for a pass.", "A lower arrangement may exist. A fragment that is no step's reactant has seldom had such a start.", "Of 161 random states and tops on covered faces, a search twice as long from another seed found one lower by over 0.1 eV for 29 (18%), by 1.12 eV at most, and only a higher one for 25. It found one for 1 of the 2 that had none.", "In 14 random cases with no spin in the narrower cells, VASP's r²SCAN+rVV10 gave the saddles' heights over their two ends within 0.008 eV of this program's on average (1.0% of their mean size), and 0.04 eV at worst."], "search": "The learned potential PET-MAD relaxed 112 starts, and then 64 changes to the lowest. Another learned potential relaxed the lowest again, with more starts. DFT relaxed 1 of the proposed structures.", "outcome": "No minimum was found in which it and the layer both stay whole. In rev-vdW-DF2 the lowest of the starts that broke gave SiH3SiHSiH2* + H*.", "run_times": ["a search for a fragment's layers with the learned potential PET-MAD (112 atoms): 2,851 s on 16 vCPUs (AMD EPYC).", "anneals by molecular dynamics, and relaxations with a learned potential, and not DFT (108 atoms): 99 s on one shared H100.", "relaxations with a learned potential, and not DFT, 2 runs (108 to 118 atoms): 1 to 59 s each on one shared H100.", "rev-vdW-DF2 relaxation of a slab in our DFT code, 5 runs (108 to 118 atoms): 120 to 332 s each on 16 vCPUs (AMD EPYC).", "rev-vdW-DF2 single point on a slab in our DFT code, with a search for lower electronic states, 3 runs (108 atoms): 24 to 393 s each on 16 vCPUs (AMD EPYC).", "a search for a fragment's poses with the learned potential PET-MAD (118 atoms): 1,991 s on 16 vCPUs (AMD EPYC).", "r²SCAN+rVV10 single point on a slab in our DFT code, with a search for lower electronic states (108 atoms): 282 s on 16 vCPUs (AMD EPYC).", "optB88-vdW single point on a slab in our DFT code, with a search for lower electronic states (108 atoms): 53 s on 16 vCPUs (AMD EPYC).", "RPBE single point on a slab in our DFT code, with a search for lower electronic states (108 atoms): 80 s on 16 vCPUs (AMD EPYC)."]}